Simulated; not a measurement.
{"formula": "Y3ScIn", "space_group": "Cmcm", "property": "relaxed structure and formation energy", "method": {"name": "r²SCAN", "program": "dft", "known_error": "On alloys and other crystals with few anions or none in our tests, it missed measured formation enthalpies by 0.05 eV per atom and volumes by 1.5% on average. Its competing phases and elements may have used any of our builds. Put on one zero, their energies agreed within 0.13 meV per atom in nine of ten, but about one magnetic run in fifty ended in another state."}, "notes": ["A learned potential took the relaxation's first steps, and DFT finished it. No distortion of lower symmetry was looked for, except any that an order of spins or orbitals brings, so the crystal may be unstable against one.", "The hull is built from a list of measured and predicted phases of these elements, in the same method. Most of those were relaxed by a learned potential and then loosely by DFT, which in a few left the potential's cell as it was.", "In our tests the cohesive energies of 22 transition metals missed by 0.4 eV per atom on average, and a compound carries its elements' errors in proportion.", "The states at the Fermi level are averaged over about 0.1 eV.", "A label such as Y1 counts that element's sites, in the structure's order.", "The formation energy is relative to hcp Y (ferromagnetic in r²SCAN, unlike the real metal; the moments lower that metal by about 40 meV per Y atom), hcp Sc (ferromagnetic in r²SCAN, unlike the real metal; the moments lower that metal by about 40 meV per Sc atom) and tetragonal In.", "Our list of phases has no other structure of this formula, so none was compared.", "r²SCAN can give a metal moments that are too large, or that the real one lacks, and can choose the wrong order."], "structure": {"cell": {"a": 4.845, "b": 24.248, "c": 4.858}, "sites": [["Y", "4c", 0, 0.055, 0.25], ["Y", "4c", 0, 0.2502, 0.25], ["Y", "4c", 0, 0.4415, 0.25], ["Sc", "4c", 0, 0.8471, 0.25], ["In", "4c", 0, 0.6539, 0.25]], "relaxed_in": "r²SCAN", "before_relaxation": {"source": "a calculated one from the Alexandria database", "space_group": "Cmcm", "cell": {"a": 4.779, "b": 24.473, "c": 4.787}, "sites": [["Y", "4c", 0, 0.0533, 0.25], ["Y", "4c", 0, 0.2501, 0.25], ["Y", "4c", 0, 0.444, 0.25], ["Sc", "4c", 0, 0.8484, 0.25], ["In", "4c", 0, 0.6526, 0.25]]}}, "values": {"formation_energy_eV_per_atom": -0.224, "energy_above_hull_meV_per_atom": 75, "cohesive_energy_eV_per_atom": 3.98, "band_gap_eV": 0.0, "states_at_fermi_level_per_eV_per_atom": 0.78, "unenhanced_sommerfeld_coefficient_mJ_per_K2_per_mol_of_atoms": 1.84, "density_g_per_cm3": 4.96, "volume_Å3_per_atom": 28.53, "magnetic_order": "antiferromagnetic", "kind_of_order_is_decided_in_this_method": true, "net_moment_μB_per_formula_unit": 0.0, "dimensions_of_bonding": 3, "is_polar": false, "nearest_neighbours_Å": {"Y–Sc": 3.33, "Y–In": 3.35}, "neighbours": {"Y1": "2 Sc at 3.40 Å, 2 In at 3.41 Å and 8 Y (4 at 3.43, 2 at 3.61 and 2 at 3.67 Å) [cuboctahedron]", "Y2": "4 In at 3.36 Å, 4 Sc (2 at 3.38 and 2 at 3.39 Å) and 4 Y at 3.43 Å [cuboctahedron]", "Y3": "2 Sc at 3.33 Å, 2 In at 3.35 Å and 8 Y (4 at 3.43, 2 at 3.67 and 2 at 3.73 Å) [cuboctahedron]", "Sc": "8 Y at 3.33 to 3.40 Å and 4 In at 3.43 Å [cuboctahedron]", "In": "8 Y (2 at 3.35, 4 at 3.36 and 2 at 3.41 Å) and 4 Sc at 3.43 Å [cuboctahedron]"}, "lowest_mixture_of_other_formulas": [{"formula": "Y2In", "space_group": "P6_3/mmc", "share_of_atoms": 0.4, "formation_energy_eV_per_atom": -0.495, "structure_is_from": "the Materials Project"}, {"formula": "Y", "share_of_atoms": 0.333}, {"formula": "Sc3In", "space_group": "P6_3/mmc", "share_of_atoms": 0.267, "formation_energy_eV_per_atom": -0.382, "structure_is_from": "the Materials Project"}], "energy_above_that_mixture_meV_per_atom": 75}, "run_times": {"relaxation_and_ground_state": ["The learned potential PET-MAD, first guess at the structure, which DFT may not use (10 atoms): 12 s on 4 vCPUs (AMD EPYC).", "r²SCAN single point, 8 runs (10 atoms): from 13 s (160 k-points, light settings) to 65 s (160 k-points, spin-polarised, light settings) on 4 vCPUs, summing to 6.0 min.", "r²SCAN single point, 13 runs (spin-polarised): from 14 s (10 atoms, 240 k-points, light settings) to 93 s (20 atoms, 120 k-points, light settings) on 16 vCPUs, summing to 10 min.", "r²SCAN relaxation (10 atoms, 128 k-points, spin-polarised, 5 steps): 28 s on 16 vCPUs (AMD EPYC).", "r²SCAN single point (20 atoms, 80 k-points, spin-polarised, light settings): 2.6 min on 16 vCPUs (AMD EPYC).", "r²SCAN single point with band energies (20 atoms, 140 k-points, bands at 99 k-points, spin-polarised): 84 s on 16 vCPUs (AMD EPYC).", "Together these used 4.3 vCPU-hours."]}}